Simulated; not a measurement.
{"formula": "C10H9ClN2O4", "space_group": "Pc", "property": "electric field gradients and quadrupole couplings", "method": {"name": "r²SCAN+rVV10", "program": "dft", "known_error": "In our tests on 74 crystals, 83 quadrupole couplings of various elements lay typically 10% from the measured ones, and within 25% four times in five, though small ones can be far off."}, "notes": ["The gradients are for atoms at rest. Vzz is the tensor's principal value of largest size. A coupling is the size of eQVzz/h, for the isotope's tabulated quadrupole moment Q (Stone, IAEA, INDC(NDS)-0833, 2021). A site's number counts its element's sites in the structure's order.", "Our tests had no ²H, and no ¹⁴N in a molecule. Where water or a CH₃, NH₃ or NH₄ group turns, a measured coupling is an average, and can be far smaller.", "The remaining notes are on the crystal's structure and ground state.", "In a crystal of molecules, the gap in r²SCAN+rVV10 was typically 35 to 45% narrower than by G₀W₀ in our tests."], "structure": {"cell": {"a": 5.899, "b": 12.714, "c": 6.921, "beta": 101.03}, "sites": [["C", "2a", 0, 0.0286, 0], ["C", "2a", 0.051, 0.388, 0.5083], ["C", "2a", 0.1692, 0.0982, 0.9642], ["C", "2a", 0.2065, 0.4465, 0.4278], ["C", "2a", 0.218, 0.1141, 0.4515], ["C", "2a", 0.2286, 0.2291, 0.4393], ["C", "2a", 0.3764, 0.394, 0.351], ["C", "2a", 0.373, 0.0573, 0.9242], ["C", "2a", 0.3872, 0.2851, 0.356], ["C", "2a", 0.4009, 0.0509, 0.4207], ["H", "2a", 0.141, 0.1822, 0.9688], ["H", "2a", 0.1943, 0.4687, 0.9253], ["H", "2a", 0.5003, 0.4385, 0.2867], ["H", "2a", 0.5074, 0.1092, 0.8939], ["H", "2a", 0.5162, 0.2444, 0.2926], ["H", "2a", 0.5609, 0.0852, 0.3955], ["H", "2a", 0.8419, 0.0585, 0.0377], ["H", "2a", 0.9145, 0.4216, 0.5729], ["H", "2a", 0.9525, 0.2407, 0.575], ["O", "2a", 0.4336, 0.3178, 0.8888], ["O", "2a", 0.7296, 0.2387, 0.7515], ["O", "2a", 0.7697, 0.4151, 0.8648], ["O", "2a", 0.7916, 0.2747, 0.0931], ["N", "2a", 0.0208, 0.0753, 0.4918], ["N", "2a", 0.0672, 0.2831, 0.512], ["Cl", "2a", 0.6808, 0.3121, 0.9003]], "relaxed_in": "r²SCAN+rVV10", "starting_structure": "a measured one from the Crystallography Open Database"}, "values": {"sites": {"C1": {"Vzz_1e21_V_per_m2": 3.14, "asymmetry": 0.61}, "C2": {"Vzz_1e21_V_per_m2": -3.58, "asymmetry": 0.78}, "C3": {"Vzz_1e21_V_per_m2": 3.51, "asymmetry": 0.03}, "C4": {"Vzz_1e21_V_per_m2": 3.23, "asymmetry": 0.22}, "C5": {"Vzz_1e21_V_per_m2": 1.98, "asymmetry": 0.7}, "C6": {"Vzz_1e21_V_per_m2": -3.04, "asymmetry": 0.68}, "C7": {"Vzz_1e21_V_per_m2": 4.41, "asymmetry": 0.07}, "C8": {"Vzz_1e21_V_per_m2": 3.76, "asymmetry": 0.05}, "C9": {"Vzz_1e21_V_per_m2": 3.11, "asymmetry": 0.25}, "C10": {"Vzz_1e21_V_per_m2": 3.12, "asymmetry": 0.15}, "H1": {"Vzz_1e21_V_per_m2": 2.86, "asymmetry": 0.03, "isotope": "2H", "quadrupole_coupling_size_MHz": 0.197, "highest_NQR_line_MHz": 0.15}, "H2": {"Vzz_1e21_V_per_m2": 2.83, "asymmetry": 0.04, "isotope": "2H", "quadrupole_coupling_size_MHz": 0.196, "highest_NQR_line_MHz": 0.149}, "H3": {"Vzz_1e21_V_per_m2": 2.77, "asymmetry": 0.03, "isotope": "2H", "quadrupole_coupling_size_MHz": 0.191, "highest_NQR_line_MHz": 0.145}, "H4": {"Vzz_1e21_V_per_m2": 2.82, "asymmetry": 0.05, "isotope": "2H", "quadrupole_coupling_size_MHz": 0.195, "highest_NQR_line_MHz": 0.149}, "H5": {"Vzz_1e21_V_per_m2": 2.82, "asymmetry": 0.06, "isotope": "2H", "quadrupole_coupling_size_MHz": 0.195, "highest_NQR_line_MHz": 0.149}, "H6": {"Vzz_1e21_V_per_m2": 2.81, "asymmetry": 0.07, "isotope": "2H", "quadrupole_coupling_size_MHz": 0.194, "highest_NQR_line_MHz": 0.149}, "H7": {"Vzz_1e21_V_per_m2": 2.84, "asymmetry": 0.06, "isotope": "2H", "quadrupole_coupling_size_MHz": 0.196, "highest_NQR_line_MHz": 0.15}, "H8": {"Vzz_1e21_V_per_m2": 2.74, "asymmetry": 0.07, "isotope": "2H", "quadrupole_coupling_size_MHz": 0.189, "highest_NQR_line_MHz": 0.145}, "H9": {"Vzz_1e21_V_per_m2": 2.94, "asymmetry": 0.12, "isotope": "2H", "quadrupole_coupling_size_MHz": 0.203, "highest_NQR_line_MHz": 0.158}, "O1": {"Vzz_1e21_V_per_m2": 19.6, "asymmetry": 0.01, "isotope": "17O", "quadrupole_coupling_size_MHz": 12.1, "highest_NQR_line_MHz": 3.63}, "O2": {"Vzz_1e21_V_per_m2": 19.9, "asymmetry": 0.05, "isotope": "17O", "quadrupole_coupling_size_MHz": 12.3, "highest_NQR_line_MHz": 3.69}, "O3": {"Vzz_1e21_V_per_m2": 19.5, "asymmetry": 0.01, "isotope": "17O", "quadrupole_coupling_size_MHz": 12.1, "highest_NQR_line_MHz": 3.62}, "O4": {"Vzz_1e21_V_per_m2": 19.6, "asymmetry": 0.01, "isotope": "17O", "quadrupole_coupling_size_MHz": 12.1, "highest_NQR_line_MHz": 3.64}, "N1": {"Vzz_1e21_V_per_m2": -9.53, "asymmetry": 0.27, "isotope": "14N", "quadrupole_coupling_size_MHz": 4.71, "highest_NQR_line_MHz": 3.85}, "N2": {"Vzz_1e21_V_per_m2": 2.13, "asymmetry": 0.54, "isotope": "14N", "quadrupole_coupling_size_MHz": 1.05, "highest_NQR_line_MHz": 0.931}, "Cl": {"Vzz_1e21_V_per_m2": 0.53, "asymmetry": 0.19, "Vzz_axis": "at 59° to its shortest bond (to O)", "isotope": "35Cl", "quadrupole_coupling_size_MHz": 1.04, "highest_NQR_line_MHz": 0.526}}}, "ground_state": {"method": "r²SCAN+rVV10", "program": "dft", "energy_above_hull_meV_per_atom": 543, "magnetic_order": "none"}, "notes_on_the_results": {"notes": ["By Löwdin's projections, Cl's p orbital along the axis of Vzz holds 1.01 electrons, and the two across it 1.01 each on average. These counts move charge from anions to cations, so they compare only between sites with like neighbours, and to about 0.03 electron. In our tests an imbalance of under 0.2 electron followed the gradient poorly."]}, "run_times": {"this_property": ["r²SCAN+rVV10 single point with electric field gradients (52 atoms, 80 k-points): 38 s on 16 vCPUs (Intel Xeon).", "r²SCAN+rVV10 single point (52 atoms, 80 k-points): 68 s on 16 vCPUs (Intel Xeon).", "Together these used 28 vCPU-minutes."]}}